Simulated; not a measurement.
{"formula": "C11H17ClO3Pd", "space_group": "P-1", "property": "band gap", "method": {"name": "HSE06, without phonons or spin–orbit coupling, but for the values that name the coupling", "program": "dft", "known_error": ""}, "notes": ["If this gap lies between the filled and the empty d levels of Pd, excitations within that shell can absorb light far below it.", "Coordinates of k are in the reciprocal axes of the conventional cell."], "structure": {"cell": {"a": 6.59, "b": 9.54, "c": 10.482, "alpha": 102.56, "beta": 90.27, "gamma": 104.55}, "sites": [["Pd", "2i", 0.1026, 0.0376, 0.358], ["H", "2i", 0.0262, 0.0325, 0.8962], ["H", "2i", 0.0839, 0.4205, 0.7164], ["H", "2i", 0.2138, 0.4976, 0.5126], ["H", "2i", 0.2795, 0.263, 0.2584], ["H", "2i", 0.2618, 0.5263, 0.048], ["H", "2i", 0.2598, 0.5811, 0.8137], ["H", "2i", 0.2808, 0.5466, 0.2188], ["H", "2i", 0.2895, 0.25, 0.9537], ["H", "2i", 0.3018, 0.2323, 0.7132], ["H", "2i", 0.3871, 0.6615, 0.607], ["H", "2i", 0.3807, 0.0879, 0.9418], ["H", "2i", 0.4337, 0.0416, 0.2186], ["H", "2i", 0.375, 0.0648, 0.6964], ["H", "2i", 0.4252, 0.4844, 0.6102], ["H", "2i", 0.4712, 0.7909, 0.3701], ["H", "2i", 0.504, 0.5345, 0.1276], ["H", "2i", 0.4843, 0.7449, 0.95], ["C", "2i", 0.056, 0.7558, 0.7763], ["C", "2i", 0.1165, 0.0361, 0.1599], ["C", "2i", 0.1286, 0.1831, 0.2287], ["C", "2i", 0.1705, 0.5347, 0.7197], ["C", "2i", 0.2429, 0.8073, 0.149], ["C", "2i", 0.2751, 0.9717, 0.1922], ["C", "2i", 0.3071, 0.5459, 0.6054], ["C", "2i", 0.3656, 0.5783, 0.1361], ["C", "2i", 0.4343, 0.7467, 0.1562], ["C", "2i", 0.4297, 0.2086, 0.9548], ["C", "2i", 0.4368, 0.185, 0.7127], ["O", "2i", 0.0083, 0.6124, 0.7155], ["O", "2i", 0.0698, 0.728, 0.1063], ["O", "2i", 0.2274, 0.8268, 0.8278], ["Cl", "2i", 0.0948, 0.8497, 0.478]], "relaxed_in": "r²SCAN+rVV10", "starting_structure": "a measured one from the Crystallography Open Database"}, "values": {"band_gap_eV": 3.61, "gap_type": "direct", "valence_top_at": "zone-boundary point k = (0.5, −0.5, 0.5)", "conduction_bottom_at": "zone-boundary point k = (0.5, −0.5, 0.5)", "least_direct_gap_eV": 3.61, "band_gap_with_spin_orbit_eV": 3.61}, "ground_state": {"method": "r²SCAN+rVV10", "program": "dft", "energy_above_hull_meV_per_atom": 153, "band_gap_eV": 2.3, "magnetic_order": "none"}, "notes_on_the_results": {"notes": ["Spin–orbit coupling doesn't change the gap in r²SCAN on this structure, and so is taken not to change HSE06's."]}, "run_times": {"this_property": ["HSE06 single point with band energies (66 atoms, 16 k-points, bands at 4 k-points): 37 s on 32 vCPUs (Intel Xeon).", "r²SCAN single point, 2 runs (66 atoms): 12 s (16 k-points) and 25 s (72 k-points) on 16 vCPUs (Intel Xeon).", "r²SCAN single point with band energies, 2 runs (66 atoms, 16 k-points): 19 s (bands at 38 k-points) and 30 s (bands at 81 k-points) on 16 vCPUs (Intel Xeon).", "r²SCAN+SOC single point with band energies (66 atoms, 16 k-points, with a search for the band edges over many further k-points): 47 s on 16 vCPUs (Intel Xeon).", "Together these used 55 vCPU-minutes.", "Of these, the runs added for a study of the band edges with spin–orbit coupling (methods run: r²SCAN, r²SCAN+SOC) used 35 vCPU-minutes.", "A calculation may also rest on runs that weren't added for it."]}}